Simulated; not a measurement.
{"formula": "Na2TiF6", "space_group": "P321", "property": "lattice thermal conductivity", "of": {"temperature_K": 300}, "method": {"name": "the phonons' Boltzmann equation with three-phonon, four-phonon and isotope scattering, and wave-like tunnelling between branches, on forces from r²SCAN", "program": "The DFT code, phono3py 4.13 and FourPhonon 1.3, with our own scripts for the force constants", "known_error": "In our test of r²SCAN near 300 K on 7 crystals with such strongly damped phonons, it was typically a factor of 1.4 from the measured value, and mostly too low."}, "notes": ["The crystal is taken as perfectly ordered, and any mixing of its elements on one kind of site, as in a solid solution, would usually lower the conductivity, and greatly if their masses differ widely.", "The conductivity is a mean over directions, for the perfect lattice as it is at 0 K, whether or not that survives to this temperature.", "The force constants were fitted to the forces in 52 randomly displaced supercells, with Born charges found by perturbation theory with r²SCAN.", "The strongest bonds set the cubic forces' share, which says little of a loosely held atom.", "The carriers' medians are weighted by the heat that each mode carries, and that of the free path needn't be the product of the other two. These medians follow whichever modes still carry the heat, so more scattering can raise them.", "Branches are counted from the lowest at each wavevector.", "The phonons' mesh has 225 wavevectors, and a listed mode's share of the heat is that of all its equivalent wavevectors together. The modes nearest Γ also stand for the longer waves that the mesh misses, so their shares, and those of the lowest frequencies, depend on the mesh. The four-phonon rates are sampled at random, so the lifetime and share of a mode that is scattered mostly that way can be far off.", "Tunnelling between branches is in the conductivity, and is left out of the shares of the heat and of the medians.", "An element's sites are numbered in the order in which the structure lists them.", "Wavevectors q are in the reciprocal axes of the conventional cell.", "The remaining notes are on the crystal's structure and ground state.", "The gap of a halide in r²SCAN is typically 25 to 35% too narrow, by our tests."], "caution": "Some of these results are doubtful; see the notes after them.", "values": {"conductivity_W_per_m_K": 1.1, "conductivity_by_axis_W_per_m_K": {"a": 1.2, "b": 1.2, "c": 1.0}, "isotopically_pure_conductivity_W_per_m_K": 1.1, "conductivity_in_100_nm_grains_W_per_m_K": 1.0, "conductivity_by_axis_within_one_100_nm_grain_W_per_m_K": {"a": 1.1, "b": 1.1, "c": 0.95}, "frequency_below_which_heat_is_carried_in_100_nm_grains_cm-1": {"50%": 37, "90%": 223}, "percent_of_heat_by_the_lowest_three_branches_in_100_nm_grains": 73, "lattice_thermal_diffusivity_mm2_per_s": 0.44, "isochoric_heat_capacity_MJ_per_m3_K": 2.55, "heat_carriers": {"median_free_path_nm": 11, "median_speed_km_per_s": 2.1, "median_lifetime_ps": 5.4, "percent_of_heat_capacity_that_carries_half_the_heat": 0.51}, "frequency_below_which_heat_is_carried_cm-1": {"50%": 36, "90%": 166}, "percent_of_heat_by_frequency_cm-1": {"0 to 100": 86, "100 to 200": 5, "200 to 300": 2, "300 to 400": 0, "400 to 500": 0, "500 to 600": 3, "over 600": 4}, "percent_of_heat_by_branch": {"1": 34, "2": 24, "3": 19, "4": 2, "5": 2, "6": 1, "7 to 81": 18}, "modes_that_carry_the_most_heat": [{"branch": 3, "at": "q = (1/5, 0, 0)", "equivalent_wavevectors": 6, "frequency_cm-1": 36, "speed_km_per_s": 4.0, "lifetime_ps": 6.3, "percent_of_heat": 9.1}, {"branch": 1, "at": "q = (1/5, 0, 0)", "equivalent_wavevectors": 6, "frequency_cm-1": 19, "speed_km_per_s": 2.2, "lifetime_ps": 15, "percent_of_heat": 6.6}, {"branch": 2, "at": "q = (1/5, 0, 0)", "equivalent_wavevectors": 6, "frequency_cm-1": 21, "speed_km_per_s": 2.4, "lifetime_ps": 11, "percent_of_heat": 5.5}, {"branch": 1, "at": "q = (1/5, 0, 1/9)", "equivalent_wavevectors": 6, "frequency_cm-1": 20, "speed_km_per_s": 2.1, "lifetime_ps": 16, "percent_of_heat": 5.0}, {"branch": 1, "at": "q = (0, 1/5, 1/9)", "equivalent_wavevectors": 6, "frequency_cm-1": 21, "speed_km_per_s": 2.0, "lifetime_ps": 12, "percent_of_heat": 3.6}, {"branch": 2, "at": "q = (1/5, 0, 1/9)", "equivalent_wavevectors": 6, "frequency_cm-1": 26, "speed_km_per_s": 2.1, "lifetime_ps": 10, "percent_of_heat": 3.5}, {"branch": 3, "at": "q = (0, 0, 1/9)", "equivalent_wavevectors": 2, "frequency_cm-1": 27, "speed_km_per_s": 3.5, "lifetime_ps": 9.7, "percent_of_heat": 3.4}, {"branch": 3, "at": "q = (0, 1/5, 1/9)", "equivalent_wavevectors": 6, "frequency_cm-1": 46, "speed_km_per_s": 3.4, "lifetime_ps": 3.7, "percent_of_heat": 3.2}], "heat_capacity_weighted_anharmonic_linewidth_percent_of_frequency": 7.8, "cubic_forces_at_classical_thermal_displacements_percent_of_harmonic": 21, "four_phonon_percent_of_heat_carrying_phonons_scattering": 24, "tunnelling_percent_of_conductivity": 44}, "structure": {"cell": {"a": 9.163, "c": 5.076}, "sites": [["Na", "3e", 0.3724, 0, 0], ["Na", "3f", 0.708, 0, 0.5], ["Ti", "1a", 0, 0, 0], ["Ti", "2d", "1/3", "2/3", 0.5001], ["F", "6g", 0.0837, 0.1933, 0.7898], ["F", "6g", 0.1407, 0.5904, 0.7108], ["F", "6g", 0.2252, 0.4728, 0.2897]], "relaxed_in": "r²SCAN", "starting_structure": "a calculated one from the Materials Project"}, "ground_state": {"method": "r²SCAN", "program": "dft", "energy_above_hull_meV_per_atom": 0, "magnetic_order": "none"}, "notes_on_the_results": {"notes": ["The conductivity would be 22% higher without four-phonon scattering, and unchanged in the relaxation-time approximation.", "Our own correction for the longest sound waves, which phono3py's mesh samples poorly, gives 11% of the conductivity.", "The grains' walls are taken to scatter every phonon. The conductivity in grains includes 0.49 W/(m K) of tunnelling, which was calculated again with the walls' scattering added to the modes' widths. The values by axis within one grain include tunnelling.", "Tunnelling isn't calculated again for the mean values without four-phonon scattering and with one isotope of each element, but is held at 0.49 W/(m K).", "By the fitted force constants, the lowest optical mode at Γ is 51 cm⁻¹, with 79% of its kinetic energy on F (55% on F1 and 12% on F2) and 20% on Ti (13% on Ti1); and the lowest mode of the waves that double the cell, at M, is 38 cm⁻¹, with 64% of its kinetic energy on F (33% on F1 and 18% on F3), 21% on Ti (12% on Ti2) and 14% on Na. Under 40 cm⁻¹ the fit can be off by tens of cm⁻¹, and can hide a weak instability. A mode can be low because its atoms are heavy, so these shares needn't show which atom is held most loosely.", "At 300 K its phonons are strongly damped. Heat then also shifts their frequencies, which is left out, and can change the value by a third or more.", "A separate calculation of its harmonic spectrum, by frozen waves, found no imaginary mode at its own wavevectors."]}, "run_times": {"this_property": ["Drawing of randomly displaced supercells: 2 s on 4 vCPUs (AMD EPYC).", "r²SCAN single point, 56 runs: from 9 s (81 atoms, 4 k-points) to 27 s (135 atoms, 4 k-points) on 16 vCPUs (AMD EPYC), summing to 14 min.", "r²SCAN DFPT permittivity and Born charges with their ground state (27 atoms, 36 k-points, further k-points of its own for the field's response): 24 s on 16 vCPUs (AMD EPYC).", "phono3py and FourPhonon, phonon Boltzmann transport with three-phonon scattering and randomly sampled four-phonon processes, after a fit of force constants to given forces (27 atoms, 225 three-phonon q-points): 3.8 min on 16 vCPUs (AMD EPYC).", "Together these used 4.9 vCPU-hours."]}}